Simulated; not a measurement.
{"formula": "KNaPdH4", "space_group": "I-4m2", "property": "spin–orbit splittings at the band edges", "method": {"name": "r²SCAN with spin–orbit coupling", "program": "dft", "known_error": "In our tests on 11 semiconductors with no atom heavier than tellurium, r²SCAN's split-off energies were typically 5% under the measured ones (in Carrier and Wei, arXiv:cond-mat/0403409), while its gaps are usually too narrow, and its spin splittings have had only one test against measurement (Sakano et al., arXiv:1205.3005)."}, "notes": ["The bands, and so the gap, were made self-consistent with spin–orbit coupling, with no atom moved.", "Coordinates of k are in the reciprocal axes of the conventional cell.", "The remaining notes are on the crystal's structure and ground state.", "The gap in r²SCAN is typically 20 to 30% too narrow, by our tests."], "structure": {"cell": {"a": 5.591, "c": 7.182}, "sites": [["K", "2a", 0, 0, 0], ["Na", "2b", 0, 0, 0.5], ["Pd", "2c", 0, 0.5, 0.25], ["H", "8h", 0.2079, 0.7079, 0.25]], "relaxed_in": "r²SCAN", "starting_structure": "a calculated one from the Open Quantum Materials Database"}, "values": {"r²SCAN_gap_without_the_coupling_eV": 2.71, "r²SCAN_gap_with_the_coupling_eV": 2.66, "valence_top_at": "zone-boundary point k = (0, 0, 1)", "conduction_bottom_at": "zone-boundary point k = (0, 0, 1)", "valence_spin_splitting_meV": 0, "valence_spin_splitting_coefficient_α_eV_Å": "under 0.05", "conduction_spin_splitting_meV": 0, "conduction_spin_splitting_coefficient_α_eV_Å": "under 0.05"}, "ground_state": {"method": "r²SCAN", "program": "dft", "energy_above_hull_meV_per_atom": 29, "magnetic_order": "none"}, "notes_on_the_results": {"notes": ["Without the coupling, neither edge is a threefold level that lies clear of the other bands, so no split-off energy is given.", "Spins at the valence edge: the band's two branches lie within 1 meV of each other. Near the zone-boundary point k = (0, 0, 1) they have no splitting that is linear in k, or one with a coefficient under 0.05 eV Å.", "Spins at the conduction edge: the band's two branches lie within 1 meV of each other. Near the zone-boundary point k = (0, 0, 1) they have no splitting that is linear in k, or one with a coefficient under 0.05 eV Å. The fit gives about 0.031, which is too small to be resolved here."]}, "run_times": {"this_property": ["r²SCAN+SOC single point with band energies (7 atoms, 72 k-points, with a search for the band edges over many further k-points): 13 s on 16 vCPUs (Intel Xeon)."]}}